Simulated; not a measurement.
{"formula": "Na5NpO6", "space_group": "C2/m", "property": "effective masses", "method": {"name": "r²SCAN without spin–orbit coupling or phonons, as the bare bands' conductivity masses, averaged over each edge's carriers at 300 K", "program": "The DFT code and BoltzTraP2 26.3.1"}, "notes": ["A carrier's mass is the harmonic mean over directions.", "The distance to the next band is the least at one k-point, among the states within 0.1 eV of the edge.", "Values are capped at 50 mₑ. A heavier mass is only rough, and the interpolation's noise can make it far too light.", "In reality an actinide's 5f bands are much changed by spin–orbit coupling and by correlation, which are left out, so the figures for any edge that is made of them are only a rough guide.", "Coordinates of k are in the reciprocal axes of the conventional cell.", "The remaining notes are on the crystal's structure and ground state.", "Where empty 5f levels set the gap, that in r²SCAN can be far narrower than a hybrid functional's, and we haven't tested it against measurement.", "With spin–orbit coupling a gap in r²SCAN is usually too narrow, so it needn't be nearer the real one than the gap without."], "caution": "Some of these results are doubtful; see the notes after them.", "values": {"electron_mass_mₑ": "over 50", "electron_masses_by_direction_mₑ": {"at 10° from a": "over 50", "along b": "over 50", "at 10° from the normal to the ab plane": "over 50"}, "electron_density_of_states_mass_mₑ": "over 50", "conduction_bottom_at": "zone-boundary point k = (0, 1, 0.5)", "distance_to_the_next_conduction_band_eV": 0.85, "hole_mass_mₑ": 4.8, "hole_masses_by_direction_mₑ": {"at 7° from [10−1]": 2.7, "at 6° from [101]": 7.7, "along b": 8.1}, "hole_density_of_states_mass_mₑ": 8.8, "effective_density_of_valence_states_at_300_K_per_cm3": 6.6e+20, "valence_top_at": "near k = (0.38, 0.02, −0.46)", "distance_to_the_next_valence_band_eV": 0.06}, "structure": {"cell": {"a": 5.783, "b": 9.939, "c": 5.712, "beta": 110.32}, "sites": [["Na", "2a", 0, 0, 0], ["Na", "4g", 0, 0.3238, 0], ["Na", "4h", 0, 0.1667, 0.5], ["Np", "2d", 0, 0.5, 0.5], ["O", "4i", 0.2887, 0, 0.712], ["O", "8j", 0.2187, 0.3552, 0.7238]], "relaxed_in": "r²SCAN", "starting_structure": "a measured one from the Crystallography Open Database"}, "ground_state": {"method": "r²SCAN", "program": "dft", "energy_above_hull_meV_per_atom": 0, "magnetic_order": "none"}, "notes_on_the_results": {"notes": ["The conduction band comes within 0.02 eV of its bottom at a point near k = (0.38, 0.02, −0.46) too.", "Electrons, whose edge lies at the zone-boundary point k = (0, 1, 0.5): 450 mₑ at 10° from a, 460 along b and 1300 at 10° from the normal to the ab plane, with a harmonic mean of 580. Their band comes within 0.02 eV of that edge at a point near k = (0.38, 0.02, −0.46), where the gap counts as direct. Their density-of-states mass, with all bands and valleys, is 51 mₑ. At the edge's own wavevector, the next band lies 1.01 eV higher. Among the states within 0.1 eV of the edge, that vertical distance falls to about 0.85 eV.", "The gap of these bands, 1.47 eV, is well under HSE06's with spin–orbit coupling, 2.95, so their edges may be other states than the real ones, or have other shapes."], "on_the_method": {"known_error": "We have no test on bands as narrow as its electrons' and holes', whose masses depend strongly on the functional, and whose real carriers often hop as small polarons."}}, "run_times": {"this_property": ["r²SCAN single point with band energies, 4 runs (12 atoms, 4×4×4 k-mesh): from 6 s (bands at 286 k-points) to 15 s (bands at 320 k-points) on 16 vCPUs (AMD EPYC), summing to 36 s.", "r²SCAN single point with band energies, 2 runs (12 atoms, 4×4×4 k-mesh): 5 s (bands at 1 k-point) and 9 s (bands at 16 k-points) on 4 vCPUs (AMD EPYC).", "BoltzTraP2, band interpolation and Boltzmann transport (12 atoms, 6 bands, 378 irreducible k-points): 14 s on 4 vCPUs (AMD EPYC).", "Together these used 11 vCPU-minutes."]}}